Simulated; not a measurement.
{"formula": "B2CS", "space_group": "I-42d", "property": "Seebeck coefficient against doping and temperature", "of": {"carriers": "electrons"}, "method": {"name": "Boltzmann equation at a constant relaxation time, on HSE06's bands with spin–orbit coupling, as our own script fitted them to its levels and r²SCAN's", "program": "The DFT code and BoltzTraP2 26.3.1", "known_error": "In our only tests with gaps over 1 eV in r²SCAN, on three oxides and TiCoSb, whose gaps reach 2.2 eV, it fell short of all 14 measured coefficients, typically by a third."}, "notes": ["BoltzTraP2 interpolated the bands from 285 k-points that symmetry leaves distinct, and misses further points near the edges by about 2 meV.", "Each mass is that of one parabolic band with as many electrons and the same conductivity or Seebeck coefficient.", "While one sign of carrier conducts, the coefficient depends on how the relaxation time changes with energy, and not on its length. The second set of values has scattering in proportion to the density of states, which in doped crystals missed measurements by more, nearly always falling short, and sometimes had the wrong sign.", "Doping only moves the Fermi level in the static crystal's bands, which is crude at 10²¹ per cm³. Phonon drag and polarons are left out, and whether the crystal can be so doped or so heated isn't calculated.", "The remaining notes are on the crystal's structure and ground state.", "The gap in r²SCAN is typically 20 to 30% too narrow, by our tests."], "caution": "Some of these results are doubtful; see the notes after them.", "structure": {"cell": {"a": 4.149, "c": 8.201}, "sites": [["B", "8d", 0.1853, 0.25, 0.125], ["C", "4a", 0, 0, 0], ["S", "4b", 0, 0, 0.5]], "relaxed_in": "r²SCAN", "starting_structure": "a calculated one from the Alexandria database"}, "values": {"net_doping_per_cm3": [1e+18, 1e+19, 1e+20, 1e+21], "seebeck_coefficient_microvolt_per_K": {"300 K": [-454, -259, -102, -26], "600 K": [-554, -358, -178, -52], "900 K": [-614, -417, -228, -78]}, "seebeck_coefficient_with_scattering_by_density_of_states_microvolt_per_K": {"300 K": [-411, -217, -50, -15], "600 K": [-492, -295, -116, -31], "900 K": [-549, -352, -167, -47]}, "seebeck_coefficient_by_axis_microvolt_per_K": {"a": {"300 K": [-453, -259, -101, -25], "600 K": [-553, -357, -177, -51], "900 K": [-613, -416, -226, -75]}, "c": {"300 K": [-479, -283, -120, -44], "600 K": [-589, -393, -211, -86], "900 K": [-662, -465, -275, -121]}}, "conductivity_over_relaxation_time_1e18_per_ohm_m_s": {"300 K": [0.078, 0.77, 7.3, 58], "600 K": [0.072, 0.72, 6.9, 57], "900 K": [0.068, 0.68, 6.6, 56]}, "conductivity_over_relaxation_time_by_axis_1e18_per_ohm_m_s": {"a": {"300 K": [0.11, 1.1, 11, 82], "600 K": [0.11, 1.1, 10, 81], "900 K": [0.099, 0.98, 9.5, 79]}, "c": {"300 K": [0.0048, 0.05, 0.57, 8.4], "600 K": [0.0057, 0.057, 0.61, 8.9], "900 K": [0.0065, 0.065, 0.68, 9.4]}}, "fermi_level_above_the_conduction_band_bottom_eV": {"300 K": [-0.08, -0.01, 0.09, 0.38], "600 K": [-0.21, -0.08, 0.06, 0.37], "900 K": [-0.36, -0.18, 0.02, 0.36]}, "conductivity_mass_in_electron_masses": {"300 K": [0.36, 0.37, 0.39, 0.49], "600 K": [0.39, 0.39, 0.41, 0.5], "900 K": [0.41, 0.42, 0.43, 0.5]}, "seebeck_mass_in_electron_masses": {"300 K": [0.74, 0.73, 0.79, 0.87], "600 K": [0.8, 0.81, 0.85, 0.88], "900 K": [0.85, 0.85, 0.88, 0.9]}, "highest_power_factor_over_relaxation_time_1e10_W_per_m_K2_s": {"300 K": 8.1, "600 K": 24, "900 K": 42}, "doping_at_that_power_factor_per_cm3": {"300 K": 2e+20, "600 K": 2e+20, "900 K": 3e+20}, "seebeck_coefficient_at_that_power_factor_microvolt_per_K": {"300 K": -75, "600 K": -125, "900 K": -143}, "with_a_coefficient_of_at_least_100_microvolt_per_K": {"highest_power_factor_over_relaxation_time_1e10_W_per_m_K2_s": {"300 K": 7.5}, "doping_at_that_power_factor_per_cm3": {"300 K": 1e+20}, "seebeck_coefficient_at_that_power_factor_microvolt_per_K": {"300 K": -102}}, "gap_of_these_bands_eV": 2.2}, "ground_state": {"method": "r²SCAN", "program": "dft", "energy_above_hull_meV_per_atom": 75, "magnetic_order": "none"}, "notes_on_the_results": {"notes": ["The bands are r²SCAN's, corrected by a fit to HSE06's own levels at 60 k-points. Near the edges the fit misses a point that is left out of it by about 1 meV, on average.", "The bands have a gap of 2.20 eV, against a gap of 1.61 eV in r²SCAN with spin–orbit coupling.", "Within 0.3 eV of their bottom, the conduction bands have minima at Γ (one valley), at a point near k = (0, 0, 0.92) (2 valleys, 0.12 eV higher) and at the zone-boundary point k = (0, 0, 1) (one valley, in one spin–orbit branch, 0.15 eV higher). Here k is in the reciprocal axes of the conventional cell. Valleys with a barrier of under 15 meV between them count as one. Where the coupling parts the spins, a valley that is named for a point may lie beside it.", "The values without an axis are for grains of all orientations side by side. It can conduct under 5% as well along c as it does at best, so the coefficient there is of little use.", "The highest power factor is sought among the dopings of 10¹⁷ to 10²¹ per cm³ that give the coefficient the carriers' own sign, and leave the Fermi level within 0.5 eV of the gap. At 300 K its coefficient is under 100 μV/K in size, so the carriers' own conduction of heat would leave a poor thermoelectric."]}, "run_times": {"this_property": ["r²SCAN+SOC single point with band energies, 3 runs (8 atoms, 128 k-points): from 7 s (bands at 66 k-points) to 9 s (bands at 147 k-points) on 16 vCPUs (Intel Xeon), summing to 25 s.", "r²SCAN+SOC single point with band energies, 2 runs (8 atoms, 128 k-points): 12 s (bands at 6 k-points) and 14 s (bands at 12 k-points) on 4 vCPUs (Intel Xeon).", "Gaussian-process model of a hybrid's correction to the bands, 3 runs: 1 to 2 s each on 4 vCPUs (AMD EPYC), summing to 5 s.", "HSE06+SOC single point with band energies, 2 runs (8 atoms, 75 k-points, light settings): 32 s (bands at 20 k-points) and 57 s (bands at 28 k-points) on 16 vCPUs (Intel Xeon).", "BoltzTraP2, band interpolation and Boltzmann transport (8 atoms, 10 bands, 285 irreducible k-points): 21 s on 4 vCPUs (AMD EPYC).", "BoltzTraP2, band interpolation and search for valleys (8 atoms, 10 bands, 285 irreducible k-points): 22 s on 4 vCPUs (AMD EPYC).", "Together these used 35 vCPU-minutes."]}}